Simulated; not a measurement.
{"formula": "Sc3Cu4", "space_group": "I4/mmm", "property": "altermagnetism and spin splitting", "method": {"name": "r²SCAN", "program": "dft", "known_error": "Its classing of a given order agreed with a second analysis for all 137 antiferromagnets in our tests, so it is as sure as the calculated order and structure."}, "notes": ["The remaining notes are on the crystal's structure and ground state.", "r²SCAN can give a metal moments that are too large, or that the real one lacks, and can choose the wrong order."], "caution": "The crystal's structure or ground state is in some doubt; see the notes after the results.", "values": {"is_altermagnet": false, "largest_spin_moment_within_a_sphere_μB": 0.3}, "structure": {"cell": {"a": 3.293, "c": 20.99}, "sites": [["Sc", "2a", 0, 0, 0], ["Sc", "4e", 0, 0, 0.302], ["Cu", "4e", 0, 0, 0.1283], ["Cu", "4e", 0, 0, 0.4313]], "relaxed_in": "r²SCAN", "starting_structure": "a calculated one from the Alexandria database"}, "ground_state": {"method": "r²SCAN", "program": "dft", "energy_above_hull_meV_per_atom": 73, "magnetic_order": "antiferromagnetic", "kind_of_order_is_decided_in_this_method": false}, "notes_on_the_results": {"notes": ["In the calculated order, spins are parallel out to 7.36 Å, and opposed in all of the Sc2–Sc2 pairs at 8.31 Å and in none at 8.67 Å. An element's sites are numbered as they come in the structure. The real crystal's pattern can be another.", "It isn't an altermagnet, since a translation takes one spin's atoms to the other's, which makes the two spins' bands the same at every k-point. None of the orders that were searched is one.", "The remaining notes are on the crystal's structure and ground state.", "The magnetic order is undecided, since the lowest states are too close to rank with confidence."]}}